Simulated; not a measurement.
{"formula": "NaAg2IrCl8", "space_group": "P2/m", "property": "plasma frequency and Fermi velocity", "method": {"name": "r²SCAN+rVV10", "program": "The DFT code and BoltzTraP2 26.3.1", "known_error": "In our tests on 28 metals, its plasma frequencies missed the measured ones by 13% in the median and were mostly too high, most of all in the magnets Fe and FeSn, at 1.7 and 2.6 times the measured."}, "notes": ["BoltzTraP2 interpolated the bands from 590 irreducible k-points. The sums over the Fermi surface are at 300 K, without spin–orbit coupling. The plasma frequency is Drude's, unscreened. All electrons are taken to have one mean free path λ, which isn't calculated. Correlations that make electrons heavier are left out.", "These are the figures of the magnetic order that is given, and can change much with that order.", "The remaining notes are on the crystal's structure and ground state.", "Without a U, r²SCAN+rVV10 can turn an insulating oxide or halide with moments into a metal.", "The magnetic orders were compared without spin–orbit coupling, which is strong on Ir, and can change which is lowest.", "r²SCAN+rVV10 can give a metal moments that are too large, or that the real one lacks, and can choose the wrong order."], "caution": "The crystal's structure or ground state is in some doubt; see the notes after the results.", "structure": {"cell": {"a": 5.967, "b": 7.615, "c": 6.586, "beta": 113.12}, "sites": [["Na", "1a", 0, 0, 0], ["Ag", "2k", 0, 0.2395, 0.5], ["Ir", "1b", 0, 0.5, 0], ["Cl", "2m", 0.2601, 0, 0.7408], ["Cl", "2n", 0.2136, 0.5, 0.7718], ["Cl", "4o", 0.26, 0.2863, 0.2255]], "relaxed_in": "r²SCAN+rVV10", "starting_structure": "a calculated one from the Alexandria database"}, "values": {"plasma_frequency_eV": 0.8, "rms_fermi_velocity_1e5_m_per_s": 1.05, "resistivity_times_mean_free_path_1e-16_ohm_m2": 90.6, "lowest_plasma_frequency_eV": 0.74, "highest_plasma_frequency_eV": 0.91, "resistivity_times_mean_free_path_along_best_axis_1e-16_ohm_m2": 70.4, "resistivity_times_mean_free_path_along_worst_axis_1e-16_ohm_m2": 106, "spin_polarisation_of_current_percent": -83}, "ground_state": {"method": "r²SCAN+rVV10", "program": "dft", "energy_above_hull_meV_per_atom": 21, "magnetic_order": "ferromagnetic", "kind_of_order_is_decided_in_this_method": false}, "notes_on_the_results": {"notes": ["The plasma frequency is 0.91 eV at 2° from [101] and 0.74 across that direction, with a root mean square of 0.80.", "The resistivity times λ is 70.4 × 10⁻¹⁶ Ω m² at 8° from [101] and 106 across that direction, with a harmonic mean of 90.6.", "The mean plasma frequency is 0.23 eV for the majority spin and 0.76 eV for the minority spin, which add in squares. In these sums the two spins have 0.07 and 0.44 states per eV and atom, with root-mean-square velocities of 0.83 and 1.08 × 10⁵ m/s. With one relaxation time, the current's spin polarisation is 83%, in favour of the minority spin.", "The remaining notes are on the crystal's structure and ground state.", "The magnetic order is undecided, since the lowest states are too close to rank with confidence.", "Spin–orbit coupling takes the ground state's density of states at the Fermi level from 0.54 to 0.68 per eV per atom.", "Spin–orbit coupling takes the ground state's largest spin moment from 0.38 to 0.18 μB."]}, "run_times": {"this_property": ["r²SCAN+rVV10 single point with band energies, 5 runs (12 atoms, 384 k-points, spin-polarised): from 43 s (bands at 86 k-points) to 92 s (bands at 590 k-points) on 16 vCPUs (Intel Xeon), summing to 5.8 min.", "BoltzTraP2, band interpolation and Boltzmann transport, 3 runs (12 atoms, 9 bands): from 4 s (86 irreducible k-points) to 5 s (590 irreducible k-points) on 4 vCPUs (AMD EPYC), summing to 14 s.", "Together these used 94 vCPU-minutes."]}}